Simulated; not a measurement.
{"formula": "Fr5H3Br2", "space_group": "C2/m", "property": "spin–orbit splittings at the band edges", "method": {"name": "r²SCAN with spin–orbit coupling", "program": "dft", "known_error": "In our tests on 11 semiconductors with no atom heavier than tellurium, r²SCAN's split-off energies were typically 5% under the measured ones (in Carrier and Wei, arXiv:cond-mat/0403409), while its gaps are usually too narrow, and its spin splittings have had only one test against measurement (Sakano et al., arXiv:1205.3005)."}, "notes": ["The bands, and so the gap, were made self-consistent with spin–orbit coupling, with no atom moved.", "The crystal has an inversion, which with time reversal keeps every level twofold, so no band's spins are split.", "Coordinates of k are in the reciprocal axes of the conventional cell.", "The remaining notes are on the crystal's structure and ground state.", "Nearly all the compounds of Fr from which the hull is built are copies of like elements' compounds, so a missing competing phase is likelier than usual.", "The gap in r²SCAN+rVV10 is typically 20 to 30% too narrow, by our tests."], "values": {"r²SCAN_gap_without_the_coupling_eV": 2.91, "r²SCAN_gap_with_the_coupling_eV": 2.89, "valence_top_at": "zone-boundary point k = (0.5, 0.5, 0)", "conduction_bottom_at": "zone-boundary point k = (1, 0, −0.5)", "valence_spin_splitting_meV": 0, "valence_spin_splitting_coefficient_α_eV_Å": 0, "conduction_spin_splitting_meV": 0, "conduction_spin_splitting_coefficient_α_eV_Å": 0}, "structure": {"cell": {"a": 16.983, "b": 4.777, "c": 12.08, "beta": 125.43}, "sites": [["Fr", "2a", 0, 0, 0], ["Fr", "4i", 0.0829, 0, 0.4123], ["Fr", "4i", 0.3043, 0, 0.1869], ["H", "2d", 0, 0.5, 0.5], ["H", "4i", 0.1155, 0, 0.8756], ["Br", "4i", 0.3295, 0, 0.7315]], "relaxed_in": "r²SCAN+rVV10", "starting_structure": "a guess, made by putting other elements into another crystal's structure, with its cell estimated from like compounds, by learned potentials and a fit to DFT's volumes"}, "ground_state": {"method": "r²SCAN+rVV10", "program": "dft", "energy_above_hull_meV_per_atom": 34, "magnetic_order": "none"}, "notes_on_the_results": {"notes": ["Without the coupling, neither edge is a threefold level that lies clear of the other bands, so no split-off energy is given."]}, "run_times": {"this_property": ["r²SCAN single point, 2 runs (10 atoms): 25 s (24 k-points) and 93 s (108 k-points) on 4 vCPUs (Intel Xeon).", "r²SCAN single point with band energies, 2 runs (10 atoms, 24 k-points): 13 s (bands at 53 k-points) and 18 s (bands at 75 k-points) on 16 vCPUs (Intel Xeon).", "r²SCAN+SOC single point with band energies (10 atoms, 24 k-points, with a search for the band edges over many further k-points): 3.0 min on 16 vCPUs (AMD EPYC).", "Together these used 65 vCPU-minutes."]}}